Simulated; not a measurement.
{"formula": "RbLiAmO3", "space_group": "Cmcm", "property": "electric field gradients and quadrupole couplings", "method": {"name": "r²SCAN", "program": "dft", "known_error": "In our tests on 74 crystals, none a known magnet or with a U, 83 quadrupole couplings lay typically 10% from the measured ones, but small ones can be far off, and in four salts with nearly degenerate d orbitals Fe's Mössbauer splittings were mostly 1.6 to 3 times too large."}, "notes": ["The gradients are for atoms at rest. Vzz is the tensor's principal value of largest size. A coupling is the size of eQVzz/h, for the isotope's tabulated quadrupole moment Q (Stone, IAEA, INDC(NDS)-0833, 2021). A site's number counts its element's sites in the structure's order.", "Spin–orbit coupling is left out, which can move the gradients at and beside Am. In our tests it moved some heavy elements' by next to nothing, and Bi's in Bi₂Se₃ by over half.", "The gradients are those of the magnetic state, whose order, uneven filling of the orbitals or slight distortion can give a site a gradient or an asymmetry that the structure's symmetry forbids. Where it makes a site's atoms differ, the largest is given. An NQR line leaves out the hyperfine field of that order, which would split it.", "The remaining notes are on the crystal's structure and ground state.", "Nearly all the compounds of Am from which the hull is built are copies of like elements' compounds, so a missing competing phase is likelier than usual.", "A partly filled 5f shell has several states in r²SCAN, and a calculation can end in one that is up to 0.1 eV per atom above the lowest, with another gap and another ranking of the magnetic orders. In our tests against measurement, r²SCAN bound trivalent americium too weakly, by about 0.8 eV for each Am atom, and tetravalent by 0.4. So it can make americium divalent where it really isn't.", "r²SCAN can give a metal moments that are too large, or that the real one lacks, and can choose the wrong order."], "caution": "Some of these results are doubtful; see the notes after them.", "structure": {"cell": {"a": 3.517, "b": 12.221, "c": 8.91}, "sites": [["Rb", "4c", 0, 0.2666, 0.25], ["Li", "4c", 0, 0.5424, 0.25], ["Am", "4a", 0, 0, 0], ["O", "4c", 0, 0.9662, 0.25], ["O", "8f", 0, 0.3948, 0.5541]], "relaxed_in": "r²SCAN", "starting_structure": "a guess, made by putting other elements into another crystal's structure, with its cell estimated from like compounds, by learned potentials and a fit to DFT's volumes"}, "values": {"sites": {"Rb": {"Vzz_1e21_V_per_m2": 5.29, "asymmetry": 0.11, "isotope": "87Rb", "quadrupole_coupling_size_MHz": 17.1, "highest_NQR_line_MHz": 8.55}, "Li": {"Vzz_1e21_V_per_m2": 0.13, "asymmetry": 0.63, "Vzz_axis": "along b", "isotope": "7Li", "quadrupole_coupling_size_MHz": 0.126, "highest_NQR_line_MHz": 0.067}, "Am": {"Vzz_1e21_V_per_m2": null}, "O1": {"Vzz_1e21_V_per_m2": 1.76, "asymmetry": 0.36, "isotope": "17O", "quadrupole_coupling_size_MHz": 1.09, "highest_NQR_line_MHz": 0.319}, "O2": {"Vzz_1e21_V_per_m2": -2.1, "asymmetry": 0.74, "isotope": "17O", "quadrupole_coupling_size_MHz": 1.3, "highest_NQR_line_MHz": 0.358}}}, "ground_state": {"method": "r²SCAN", "program": "dft", "energy_above_hull_meV_per_atom": 0, "magnetic_order": "ferromagnetic", "kind_of_order_is_decided_in_this_method": false}, "notes_on_the_results": {"notes": ["In 10²¹ V/m², Vzz comes out as +57.9 (asymmetry 0.56) at Am. That isn't given as a value, since the f shell may be partly filled, and this calculation can't be relied on for which of its orbitals are filled.", "At Rb, O1 and O2, a coarser mesh of k-points may change the gradient by up to a quarter, or by 0.04 × 10²¹ V/m² where it is small.", "The remaining notes are on the crystal's structure and ground state.", "The ground state's moments on americium are the spins alone, without the orbital moments that spin–orbit coupling brings. The real moments on americium, and their order, may be quite different, or they may vanish.", "The magnetic order is undecided, since the lowest states are too close to rank with confidence.", "r²SCAN puts the filled 5f levels of americium too high and the empty ones too low, which can close a gap, and then makes its magnetic order unreliable. Such salts are usually insulators, so the real crystal may well have a gap."]}, "run_times": {"this_property": ["r²SCAN single point with electric field gradients, 2 runs (12 atoms, spin-polarised): 58 s (1,080 k-points) and 4.2 min (450 k-points) on 16 vCPUs."]}}